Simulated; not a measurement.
{"formula": "MnSe", "space_group": "P6_3mc", "property": "piezoelectric response", "method": {"name": "r²SCAN, from the Berry phases and stresses of strained cells, the Born charges and the vibrations at Γ, at 0 K, with those charges from Berry phases, and with the electronic permittivity in HSE06, in its magnetic order and averaged over that order's domains", "program": "dft", "known_error": "In our tests of r²SCAN on three crystals like wurtzite, d₃₃ was 2 to 20% from the measured one, and a soft crystal's coefficients, or those whose electrons' and atoms' parts largely cancel, can be much further off; none of those tests was on a magnet."}, "notes": ["The coefficients are the independent ones of one structural domain, in Voigt's notation, with x along a and y in the plane of a and b. e is for a held strain, and d for a free crystal.", "The remaining notes are on the crystal's structure and ground state.", "r²SCAN can choose the wrong magnetic order, or give one to a crystal that really has none."], "caution": "Some of these results are doubtful; see the notes after them.", "values": {"largest_longitudinal_e_C_per_m2": 0.2, "largest_longitudinal_d_pC_per_N": 5.3, "largest_shear_d_pC_per_N": 7.6, "size_of_hydrostatic_d_pC_per_N": 0.7, "largest_longitudinal_g_mV_m_per_N": 71.3, "largest_thickness_coupling_k2_percent": 0.6, "largest_shear_thickness_coupling_k2_percent": 1.5, "largest_clamped_film_e31f_C_per_m2": 0.22, "largest_harvesting_figure_GPa": 0.7, "e_C_per_m2": {"e15": -0.07, "e31": -0.13, "e33": 0.2}, "d_pC_per_N": {"d15": -5.6, "d31": -3.0, "d33": 5.3}, "elastic_constants_GPa": {"C11": 70.9, "C12": 42.8, "C13": 40.3, "C33": 82.8, "C44": 12.5}}, "structure": {"cell": {"a": 4.132, "c": 6.769}, "sites": [["Mn", "2b", "1/3", "2/3", 0], ["Se", "2b", "1/3", "2/3", 0.3745]], "relaxed_in": "r²SCAN", "starting_structure": "a measured one from the Crystallography Open Database"}, "ground_state": {"method": "r²SCAN", "program": "dft", "energy_above_hull_meV_per_atom": 0, "magnetic_order": "antiferromagnetic"}, "notes_on_the_results": {"notes": ["Perturbation theory here doesn't take r²SCAN with spin, so the electronic permittivity, on which k² and g rest in part, is HSE06's. The field's k-mesh was a little too coarse. So HSE06's response is corrected by half of the change that PBEsol+U shows from that mesh to a converged one, since HSE06's electronic permittivity changed by about that share in our tests. Uncorrected, the mean electronic permittivity is 5.25. In our tests HSE06's electronic permittivity was 5% below the measured one in MnO, and 7 to 25% below PBEsol+U's in four oxides.", "The longitudinal e is largest in size along c, at +0.20 C/m². Of that, −0.72 comes from the electrons with the atoms held, and +0.92 from the atoms' shifts, which follow the vibration at 211 cm⁻¹ (59% Mn and 41% Se, by kinetic energy).", "A plate's most nearly longitudinal thickness vibration has a coupling k² of up to 0.6%, with the plate's normal along c. Along it, the static permittivity with the cell held is 8.2, and the stiffness against stretching is 83 GPa. A shear thickness vibration's k² is up to 1.5%, with the normal along any direction 32° from c. Its motion is along (x, y, z) = (0.89, 0.00, −0.46) if the normal lies between x and z, with an e of 0.13 C/m² in size and a stiffness at zero field of 16.8 GPa. The static permittivity along that normal is 8.0.", "In a film that its substrate holds in the plane, the transverse coefficient e₃₁,f, which is the charge on its faces for a stretch in the plane, is up to 0.22 C/m² in size, with the film's normal along c. With that normal, e₃₁,f is −0.22 C/m² for any stretch in the plane. Of the −0.22, +0.71 comes from the electrons with the atoms held, and −0.93 from the atoms' shifts, which follow the vibration at 211 cm⁻¹ (59% Mn and 41% Se, by kinetic energy). The harvesting figure e₃₁,f²/ε is up to 0.7 GPa, with the normal along c, where the film's relative permittivity is 8.2.", "In size, the largest longitudinal d is 5.3 pC/N, along c. The largest voltage coefficient g of a plate with electrodes on its faces, which is d over the free crystal's permittivity, both along its normal, is 71.3 mV m/N, along c. The largest shear coefficient of any cut is 7.6 pC/N in size, with the field along any direction 31° from c, and the shear in a plane that contains the field. The hydrostatic coefficient, which is the polarisation that an equal pressure on all sides gives, is 0.7 pC/N in size. For a field along the polar axis, in whichever sense gives the larger result, the least of the three principal strain coefficients is −4.9 pC/N.", "The electrons' and the atoms' parts largely cancel, so e and the figures that follow from it are rough.", "For comparison, the crystal was relaxed again and calculated wholly in PBEsol, with a U of 3.9 eV on Mn. Its volume there is 2.5% larger. That gives a largest longitudinal e of 0.26 C/m² and d of 7.6 pC/N. That relaxation, and any run in PBEsol with phonons or Berry phases, count in this record's times, but not in its values.", "The remaining notes are on the crystal's structure and ground state.", "In its magnetic order, a distortion strains the crystal by up to 0.5%, which is averaged out in the structure that is given.", "Without a U, the gap in r²SCAN of a compound with moments on an open d shell can be several times too narrow."]}, "run_times": {"this_property": ["r²SCAN finite-difference Γ-point phonons with their ground state (8 atoms, 72 k-points, spin-polarised): 1.7 min on 16 vCPUs (AMD EPYC).", "r²SCAN single point with Berry-phase polarisation, 12 runs (8 atoms, spin-polarised): from 39 s to 3.3 min (both of those: 140 k-points) on 4 vCPUs (AMD EPYC), summing to 12 min.", "r²SCAN single point with Berry-phase polarisation, 4 runs (8 atoms, 140 k-points, spin-polarised): 32 to 36 s each on 16 vCPUs (AMD EPYC), summing to 2.3 min.", "HSE06 single point (8 atoms, 24 k-points, spin-polarised): 1.7 min on 16 vCPUs (AMD EPYC).", "HSE06 DFPT permittivity and Born charges with their ground state (8 atoms, 24 k-points, spin-polarised): 10 min on 16 vCPUs (AMD EPYC).", "PBEsol+U single point, 3 runs (8 atoms, spin-polarised): from 6 s (54 k-points) to 17 s (180 k-points) on 4 vCPUs (AMD EPYC), summing to 37 s.", "PBEsol+U single point with band energies, 4 runs (8 atoms, 180 k-points, spin-polarised): from 18 s (bands at 15 k-points) to 53 s (bands at 79 k-points) on 4 vCPUs (AMD EPYC), summing to 2.1 min.", "PBEsol+U DFPT permittivity and Born charges with their ground state (8 atoms, 24 k-points, spin-polarised): 65 s on 4 vCPUs (AMD EPYC).", "PBEsol+U DFPT permittivity and Born charges with their ground state (8 atoms, 72 k-points, 768-point k-mesh for the field's response in a reduced basis, spin-polarised): 90 s on 16 vCPUs (AMD EPYC).", "PBEsol+U relaxation (8 atoms, 54 k-points, spin-polarised, 4 steps): 20 s on 4 vCPUs (AMD EPYC).", "PBEsol+U DFPT Γ-point phonons, permittivity and Born charges with their ground state (8 atoms, 72 k-points, 768-point k-mesh for the field's response in a reduced basis, spin-polarised): 6.0 min on 16 vCPUs (AMD EPYC).", "PBEsol+U single point with Berry-phase polarisation, 7 runs (8 atoms, 96 k-points, spin-polarised): 26 to 31 s each on 4 vCPUs (AMD EPYC), summing to 3.4 min.", "Together these used 7.6 vCPU-hours."]}}